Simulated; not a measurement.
{"formula": "Ca5Ga2Bi", "space_group": "I4/mcm", "property": "orbital make-up of the electronic states", "method": {"name": "r²SCAN, with Löwdin's projections of the states", "program": "our DFT code", "known_error": "In our tests on 61 crystals, our DFT code and VASP agreed within 0.05 eV on a centre and 1 point on a share nine times in ten, but another choice of orbitals often changes a share by 10 to 60% of itself, and typically moves a centre by 0.1 eV, or by 0.3 for an early metal's d and 0.7 for a metal's p."}, "notes": ["Our DFT code projects the states on free atoms' orbitals, made orthogonal by Löwdin's method, and our own script averages over energy, so counts and shares are approximate.", "The values leave out spin–orbit coupling."], "caution": "The crystal's structure or ground state is in some doubt; see the notes after the results.", "structure": {"cell": {"a": 8.106, "c": 14.635}, "sites": [["Ca", "4c", 0, 0, 0], ["Ca", "16l", 0.1749, 0.6749, 0.1356], ["Ga", "8h", 0.387, 0.887, 0], ["Bi", "4a", 0, 0, 0.25]], "relaxed_in": "r²SCAN", "starting_structure": "a calculated one from the Alexandria database"}, "values": {"filled_shells": null, "shares_at_the_fermi_level_percent": null}, "ground_state": {"method": "r²SCAN", "program": "our DFT code", "energy_above_hull_meV_per_atom": 0, "magnetic_order": "ferromagnetic", "kind_of_order_is_decided_in_this_method": false}, "notes_on_the_results": {"notes": ["A run for this analysis departs from the ground state's: a moment differs by 0.45 μB. So one of the two isn't converged, or they are in different states. For that reason its figures, which follow, don't count as the crystal's values. Filled states per atom, of the shells that this analysis covers, with their centre, and in brackets their mean energies around the 10% and the 90% mark: Ga 4s, 1.5 electrons at −5.88 eV (−7.29 to −3.18); Ga 4p, 3.4 electrons at −1.28 eV (−3.81 to −0.26); Bi 6s, 1.9 electrons at −10.95 eV (−11.01 to −9.87); Bi 6p, 4.8 electrons at −2.48 eV (−3.26 to −1.17). Energies are from the Fermi level, and states are counted down to −17 eV. A shell may have gaps between its marks, and a little weight in a distant band can pull either one far out.", "A run for this analysis departs from the ground state's: a moment differs by 0.45 μB. So one of the two isn't converged, or they are in different states. For that reason its figures, which follow, don't count as the crystal's values. States at the Fermi level, per eV and per atom of each element: Ca 3d 0.320, Ga 4s 0.013, Ga 4p 0.542, Bi 6s 0.016 and Bi 6p 0.122. So the states there are 46% Ca 3d, 1% Ga 4s, 31% Ga 4p, 3% Bi 6p and 19% in other orbitals. The d shell of Ca is wide enough to take in part of its neighbours' states, so its share can be too high. All the states, of both spins, per eV and atom: 0.440 at the Fermi level. Below it they average 0.578 over 0.3 eV and 0.595 over 1.5 eV, and above it 0.613 and 0.612. Within 1.5 eV of the Fermi level, and averaged over about 0.1 eV, that density is highest (1.44) at the upper end of that range. It is lowest (0.21) at +0.85 eV.", "The remaining notes are on the crystal's structure and ground state.", "The magnetic order is undecided, since a rougher run with opposed spins, which are slight within the atomic spheres, ended near or below parallel spins and wasn't followed up. DFT often gives a metal weak moments that the real one lacks, so this one's may not be real."]}, "run_times": {"this_property": ["Our DFT code, r²SCAN single point with density of states, 2 runs (16 atoms, 5×5×5 k-mesh, 10×10×10 k-mesh for the density of states, spin-polarised): 1.8 to 2.4 min each on 16 vCPUs (AMD EPYC).", "Our DFT code, r²SCAN single point with density of states, 2 runs (16 atoms, 8×8×8 k-mesh, 10×10×10 k-mesh for the density of states, spin-polarised): 83 to 86 s each on 32 vCPUs (AMD EPYC).", "Together these used 2.6 vCPU-hours.", "Of these, the runs added for the analysis of the shells (methods run: r²SCAN) used 84 vCPU-minutes.", "Of these, the runs added for the analysis of the Fermi level (methods run: r²SCAN) used 73 vCPU-minutes.", "A calculation may also rest on runs that weren't added for it."]}}